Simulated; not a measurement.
{"title": "Diffusion of Re through V₂AlC, by Al vacancies", "series": ["Guests in V₂AlC, on the Al site", "Re in conducting carbides, on a metal's site"], "method": "Plane-wave PAW DFT in our DFT code, in a neutral periodic cell of the ideal crystal, of fixed size, at 0 K, with no zero-point energy or spin–orbit coupling. The learned potential PET-OMat-S 1.0 proposed starting structures, and gives none of the values. r²SCAN relaxed them with quicker settings: a 2×2×2 k-mesh, a smearing of 0.2 eV, coarser grids, larger cores for a host's late metals, and plane waves that fade out around 390 eV. r²SCAN's energies are single points at those structures, on a 6×6×5 mesh (interpolated from a coarser one) with that cutoff at 450 eV and a search for lower electronic and magnetic states, and are extrapolated from a smearing of 0.1 eV to none. PBEsol, RPBE and optB86b-vdW gave single points on the coarse mesh, with spin only where r²SCAN has moments and with those structures stretched to each one's own lattice, and take r²SCAN's correction for the mesh.", "search": "The potential found 11 forms and tried 37 paths between them. r²SCAN then made 14 relaxations, screened the saddles that could matter by single points, and made 4 climbing-image elastic bands, from bent starts. No saddle's vibrations were calculated. The search allows one vacancy, within 5.7 Å of the guest, and at most one host atom on a wrong site, so it leaves out clusters of vacancies. This is diffusion through the perfect lattice, while in a real film grain boundaries are often much faster.", "definitions": "The migration barrier is the highest saddle of the lowest path found on which the guest can travel without end, over the defect's lowest form. The pair has to travel as a whole, so the vacancy must also get round the guest, or leave it and come back. A binding energy is positive where the two attract. The activation energies are the highest saddle over the lone guest on its site, with and without the cost of making the vacancy, and hold at low temperature while few guests are paired. But where a vacancy costs less than the binding energy, most guests on these sites are paired in equilibrium, so the one with equilibrium vacancies counts from the pair, and equals the migration barrier. Clusters aren't allowed for. A guest that prefers another sort of site has to pay that difference too. A removed host atom joins its own pure element (body-centred cubic V; face-centred cubic Al; diamond), so energies for different sites aren't for one equilibrium. A relaxation volume is by how much the defect would swell the crystal at a fixed shape (which the bulk modulus also assumes), and directions are on the conventional cell's three axes.", "known_errors": "Against measurements, the main method's activation energies with equilibrium vacancies, taken at a pure element's chemical potential or midway between the two and not at these records' narrower limits, were 51% off on average (2.25 eV, and at worst 101% too high, for Mo in MoSi₂) for 10 cases in TiC, ZrC, NbC, NiAl, MoSi₂, TiSi₂, CoSi₂ and TiN, and 9 were too high. That misses our mark for the values. The other functionals erred alike. The cell's size and the search's limits explain a part. The rest, which wasn't tested, is probably that real samples are off stoichiometry, and diffuse by clusters of defects or along boundaries. So diffusion in a real film may be many decades faster. The barrier wasn't checked apart from the other terms. In tests, a final mesh 1.6 times as dense moved 9 barriers by 0.01 eV on average (0.4% of their size, and 0.03 eV at most), and 21 vacancies' formation energies by 0.03 eV on average (1.4% of their size, and 0.13 eV at most). Cells of twice the size moved 14 barriers by 0.09 eV on average (3.0% of their size, and 0.39 eV at most), and 12 vacancies' formation energies by 0.07 eV on average (2.3% of their size, and 0.29 eV at most). VASP in our DFT code's place moved 7 barriers by 0.01 eV on average (0.3% of their size, and 0.02 eV at most), and 4 vacancies' formation energies by 0.01 eV on average (0.3% of their size, and 0.02 eV at most). The search can miss a lower path or form. Of 53 routes that a test searched again, twice as hard and with other potentials, 4 ended with a saddle or a resting form over 0.1 eV lower, and 2 with one that much higher, by up to 23% of the barrier. Binding energies are less sure in proportion. The denser mesh moved 7 of them by 0.03 eV on average (9% of their size, and 0.06 eV at most), and the larger cells moved 10 by 0.04 eV (10%, and 0.14 eV at most).", "host": {"name": "V₂AlC", "structure": "layered MAX phase", "space_group": "P6_3/mmc (194)", "r²SCAN lattice constants, Å": [2.886, 2.886, 13.119], "r²SCAN bulk modulus, GPa": 185, "supercell": "128 sites, at least 11.54 Å from their images", "formation energy, eV per atom": {"r²SCAN": -0.62, "PBEsol": -0.58, "RPBE": -0.56, "optB86b-vdW": -0.57}}, "values": {"migration barrier, eV": {"r²SCAN": 1.51, "PBEsol": 1.39, "RPBE": 1.32, "optB86b-vdW": 1.33}, "vacancy's formation energy, eV": {"against pure Al": {"r²SCAN": 2.98, "PBEsol": 2.94, "RPBE": 2.66, "optB86b-vdW": 2.86}}, "activation energy with equilibrium vacancies, eV": {"against pure Al": {"r²SCAN": 4.5, "PBEsol": 4.39, "RPBE": 4.04, "optB86b-vdW": 4.24}}, "binding energy of the lowest pair, eV": {"r²SCAN": -0.01, "PBEsol": -0.06, "RPBE": -0.06, "optB86b-vdW": -0.04}, "activation energy at a fixed concentration of vacancies, eV": {"r²SCAN": 1.52, "PBEsol": 1.45, "RPBE": 1.38, "optB86b-vdW": 1.38}, "r²SCAN binding energy of a pair 5.0 Å apart, partly with the quicker settings, eV": -0.02, "the path's highest hop that moves the guest": {"in which": "the guest moves 2.98 Å", "its top over the lowest pair, eV": {"r²SCAN": 1.51, "PBEsol": 1.39, "RPBE": 1.32, "optB86b-vdW": 1.33}}, "directions": "That barrier is for travel within the (0 0 1) plane or any equivalent. No way in all three dimensions was established. A vacancy that goes further than 5.7 Å from the guest wasn't tried, and might open more directions at that barrier.", "agreement": "r²SCAN, PBEsol, RPBE and optB86b-vdW put the migration barrier from 1.32 to 1.51 eV, a spread of 13% of r²SCAN's value."}, "rates": {"about": "Each is log₁₀ of a rate in s⁻¹, as ν exp(−E/kT) with that functional's energy. ν is 2.1 THz, the frequency in a sine-shaped well of the limiting hop's r²SCAN height, length and mass. That leaves out the entropy and the number of equivalent hops, which can add two or more decades, and an error of 0.1 eV is 0.75 decades at 400 °C.", "one pair's passages over the highest saddle": {"100 °C": {"r²SCAN": -8.1, "PBEsol": -6.4, "RPBE": -5.5, "optB86b-vdW": -5.7}, "400 °C": {"r²SCAN": 1.0, "PBEsol": 1.9, "RPBE": 2.5, "optB86b-vdW": 2.3}, "800 °C": {"r²SCAN": 5.2, "PBEsol": 5.8, "RPBE": 6.1, "optB86b-vdW": 6.1}}}, "the lowest form, in r²SCAN": {"form": "The guest is on a site of Al, 0.07 Å from its centre. Empty site: Al (2.9 Å from the guest).", "guest's nearest atoms' distances, Å": {"V": [2.67, 2.67, 2.7, 2.7, 2.74, 2.75], "Al": [2.78, 2.79, 2.82, 2.84, 2.85]}, "guest's moment, μB": 0.0, "relaxation volume, Å³": -2.2, "atoms around the guest (x y z from it, Å)": "V -1.39 0.76 -2.15; V -1.39 0.76 2.15; V 1.46 0.76 -2.13; V 1.46 0.76 2.14; V 0.05 -1.70 -2.16; V 0.05 -1.70 2.16; Al -1.38 2.42 0.00; Al 1.51 2.34 0.00; Al -2.82 -0.06 0.00; Al 1.51 -2.40 0.00; Al -1.37 -2.50 0.00"}, "the highest saddle, in r²SCAN": {"on a hop in which": "the guest moves 2.98 Å", "guest's nearest atoms' distances, Å": {"V": [2.43, 2.44, 2.92, 2.92, 2.94, 2.94], "Al": [2.5, 2.67]}, "guest's moment, μB": 0.0, "relaxation volume, Å³": -1.4, "atoms around the guest (x y z from it, Å)": "V 0.00 1.10 -2.16; V 0.00 1.10 2.18; Al 0.00 -2.50 0.01; Al -0.01 2.67 0.01; V 1.40 -1.42 -2.14; V -1.40 -1.42 -2.14; V 1.40 -1.42 2.16; V -1.40 -1.42 2.16; C 0.00 -0.58 -3.30; C 0.00 -0.58 3.32"}, "path": {"about": "Energies here are r²SCAN's with the quicker settings, over form A, which is the lowest with the final ones. These hops can be repeated without end, and each round advances the guest by 2.5 Å along [2 1 0] on average.", "forms": {"A": {"energy, eV": 0.0, "form": "The guest is on a site of Al, 0.07 Å from its centre. Empty site: Al (2.9 Å from the guest)."}}, "hops": [{"from": "A", "to": "A", "in which": "the guest moves 2.98 Å", "top, eV": 1.51}, {"from": "A", "to": "A", "in which": "an atom of Al moves 2.68 Å", "top, eV": 0.69}, {"from": "A", "to": "A", "in which": "an atom of Al moves 2.6 Å", "top, eV": 0.62}]}, "run_times": ["r²SCAN relaxation of the perfect supercell, in our DFT code (128 atoms): 65 s on 16 vCPUs (AMD EPYC).", "r²SCAN single points at the full cutoff, on the fine mesh with a search for lower electronic states, and on the coarse mesh, in our DFT code, 2 runs (127 to 128 atoms): 1,076 to 1,161 s each on 16 vCPUs (AMD EPYC).", "single points in PBEsol, RPBE, optB86b-vdW, in our DFT code, 2 runs (127 to 128 atoms): 137 to 190 s each on 8 vCPUs (AMD EPYC).", "relaxations of a reference crystal or molecule in each functional, in our DFT code, 10 runs (1 to 8 atoms): 5 to 43 s each on 8 vCPUs (AMD EPYC).", "a search for forms and paths with the learned potential PET-OMat-S 1.0, which only proposes structures (127 atoms): 454 s on 8 vCPUs (AMD EPYC).", "a stretch of the search for the lowest path, which is many r²SCAN relaxations and elastic bands, in our DFT code (127 atoms): 132 s on one H100.", "r²SCAN single points at the full cutoff, on the fine mesh with a search for lower electronic states, and on the coarse mesh, in our DFT code, 4 runs (127 to 128 atoms): 37 to 66 s each on one H100.", "single points in PBEsol, RPBE, optB86b-vdW, in our DFT code, 2 runs (127 to 128 atoms): 13 to 26 s each on one H100.", "a search for single sites' forms with the learned potential PET-OMat-S 1.0, which only proposes structures, 2 runs (127 to 128 atoms): 53 to 288 s each on 4 vCPUs (AMD EPYC, Intel Xeon).", "r²SCAN relaxations of one site, in our DFT code, 2 runs (127 to 128 atoms): 174 to 260 s each on 8 vCPUs (AMD EPYC, AMD EPYC 9755)."]}